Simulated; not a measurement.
{"formula": "SrCo2(PO4)2", "space_group": "P-1", "property": "surface energy and band edges", "of": {"face": "(0 0 1)", "termination": "Co, with O at 0.23 Å beneath it as cut"}, "method": {"name": "r²SCAN+U (U = 2.3 eV on Co) on a slab", "program": "dft", "known_error": "Magnets with a gap are untested, and on ten faces of other crystals ionisation energies were on average 0.8 eV too low in r²SCAN and 0.4 eV off in HSE06, and up to 1.7 and 1.1 too low. No slab in those tests had a U."}, "notes": ["The slab was started in the crystal's magnetic order, and no other was tried at the face.", "The band edges are the crystal's own, and leave out the face's states in the gap.", "The moments are sizes, for each element's outermost atoms, however deep those lie. Each is within a sphere whose radius is about 0.4 of its atom's shortest bond, so a change in that bond at the face changes the value by that alone.", "The cut breaks 16.3 Co–O (2.00 to 2.11 Å) bonds per nm², for the two new faces together.", "The slab is bare and stoichiometric. A learned potential (PET-OMat) chose its cut and starting positions, from which r²SCAN+U relaxed it, with its middle held. A reconstruction may have been missed.", "The remaining notes are on the crystal's structure and ground state.", "A crystal with this formula and space group has been made, but this one began from another, predicted structure, and needn't have the same arrangement of atoms.", "In our tests on oxides, the gap in r²SCAN with a U missed measured ones by 0.5 eV on average, and was about as often too wide as too narrow.", "r²SCAN+U can choose the wrong magnetic order, or give one to a crystal that really has none."], "caution": "Some of these results are doubtful; see the notes after them.", "values": {"surface_energy_J_per_m2": 0.86, "ionisation_energy_eV": 6.32, "electron_affinity_eV": 2.99, "gap_at_face_eV": 2.93, "empty_surface_states_below_conduction_bottom_eV": 0.4, "tensile_surface_stress_averaged_over_directions_N_per_m": 2.2, "outer_atoms_move_out_from_slab_middle_A": {"Co": -0.28}, "moment_within_spheres_of_topmost_atoms_μB": {"Co": 2.52}, "their_moment_within_spheres_in_the_crystal_μB": {"Co": 2.58}}, "structure": {"cell": {"a": 5.491, "b": 6.758, "c": 9.281, "alpha": 110.48, "beta": 101.31, "gamma": 98.18}, "sites": [["Sr", "2i", 0.25, 0.202, 0.448], ["Co", "2i", 0.1412, 0.8506, 0.058], ["Co", "2i", 0.4918, 0.3983, 0.149], ["P", "2i", 0.1077, 0.5767, 0.2647], ["P", "2i", 0.3408, 0.0262, 0.8015], ["O", "2i", 0.1202, 0.954, 0.8672], ["O", "2i", 0.1199, 0.4136, 0.1001], ["O", "2i", 0.1547, 0.4763, 0.7041], ["O", "2i", 0.1625, 0.8056, 0.2669], ["O", "2i", 0.2418, 0.9964, 0.6297], ["O", "2i", 0.322, 0.5467, 0.3841], ["O", "2i", 0.4557, 0.1129, 0.1874], ["O", "2i", 0.4886, 0.2638, 0.9145]], "relaxed_in": "r²SCAN+U (U = 2.3 eV on Co)", "starting_structure": "a calculated one from the Open Quantum Materials Database", "slab": {"atoms": 156, "thickness_A": 25.1, "surface_cell": {"a": 8.08, "b": 9.29, "gamma": 78.1}}}, "ground_state": {"method": "r²SCAN+U", "program": "dft", "energy_above_hull_meV_per_atom": 0, "magnetic_order": "antiferromagnetic"}, "notes_on_the_results": {"notes": ["Relaxing moves O atoms by up to 1.0 Å, so the values are of a face that has rearranged, and may no longer end as it was cut.", "A calculation of the band edges in HSE06 failed.", "In the slab's middle, the orbitals that have a U started from the crystal's own filling. Near its faces they went on from a thinner slab's, which had started from that too. The free atoms were slightly shaken. Some or all of the outer Co ions ended in another filling than the crystal's. The outer ions' other fillings weren't searched, and one may lie lower.", "Another cut of this face gives 0.8 J/m²."]}, "run_times": {"this_property": ["The learned potential PET-OMat, first guess at the structure, which DFT may not use (52 atoms): 10 s on 4 vCPUs (AMD EPYC).", "The learned potential PET-OMat, screening and relaxations of candidate slabs, 6 runs: from 6 s (at most 96 atoms) to 20 min (at most 200 atoms, 12 faces) on 16 vCPUs (AMD EPYC), summing to 29 min.", "r²SCAN+U relaxation in a fixed cell, 9 runs (spin-polarised): from 2.4 min (52 atoms, 24 k-points, 6 steps) to 18 min (104 atoms, 4 k-points, cell with vacuum, 19 steps) on 16 vCPUs (Intel Xeon), summing to 74 min.", "r²SCAN+U single point, 11 runs (spin-polarised): from 23 s (52 atoms, 24 k-points) to 5.7 min (156 atoms, 9 k-points, cell with vacuum) on 16 vCPUs (Intel Xeon), summing to 26 min.", "r²SCAN+U single point with band energies, 4 runs (spin-polarised): from 18 s (52 atoms, 12 k-points, bands at 1 k-point) to 13 min (156 atoms, 9 k-points, bands at 17 k-points, cell with vacuum) on 16 vCPUs (Intel Xeon), summing to 24 min.", "HSE06 single point with band energies (52 atoms, 12 k-points, bands at 3 k-points, spin-polarised): 1.9 min on 32 vCPUs (Intel Xeon).", "HSE06 single point, unfinished, 2 runs (104 atoms, 4 k-points, spin-polarised, cell with vacuum): 19 h each on 32 vCPUs (Intel Xeon).", "Together these used 1242 vCPU-hours.", "These runs were for 4 cuts of its faces together."]}}